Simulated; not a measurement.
{"formula": "Y2RuAu", "space_group": "P4/mmm", "property": "orbital make-up of the electronic states", "method": {"name": "r²SCAN, with Löwdin's projections of the states", "program": "our DFT code", "known_error": "In our tests on 61 crystals, our DFT code and VASP agreed within 0.05 eV on a centre and 1 point on a share nine times in ten, but another choice of orbitals often changes a share by 10 to 60% of itself, and typically moves a centre by 0.1 eV, or by 0.3 for an early metal's d and 0.7 for a metal's p."}, "notes": ["Our DFT code projects the states on free atoms' orbitals, made orthogonal by Löwdin's method, and our own script averages over energy, so counts and shares are approximate.", "A shell's centre is the mean energy of the middle 80% of its filled states, over all its element's atoms, and its marks are the means around their 10% and 90% points. Its count includes its share of the bonds, so a formally empty shell has one too.", "Energies are from the Fermi level, and states are counted down to −12 eV, or −17 for Y 4d. A shell may have gaps between its marks, so its centre is a mean and needn't be a level. Weight in a distant band can pull a mark far out, and the centre too.", "Densities of states are of both spins, and are converged to about 5%, except beside narrow peaks and in dips. Those at the Fermi level are averaged over about 0.1 eV, so beside a steep edge they take in its tail.", "The rest of the states lies in shells that aren't named, such as most elements' outer s, or in no orbital, as between the atoms. Most metals' empty p shells aren't projected on, so their neighbours' counts and shares take in part of that weight.", "The d shell of Y is wide enough to take in part of the neighbours' states, so its weight in the filled states and at the Fermi level can be too high.", "These states are calculated without spin–orbit coupling, which would split Au 5d."], "caution": "The crystal's structure or ground state is in some doubt; see the notes after the results.", "values": {"filled_shells": {"Y 4d": {"electrons_per_atom": 2.1, "centre_eV": -2.29, "lower_mark_eV": -5.4, "upper_mark_eV": -0.5}, "Ru 4d": {"electrons_per_atom": 7.5, "centre_eV": -1.57, "lower_mark_eV": -2.5, "upper_mark_eV": -0.8}, "Au 5d": {"electrons_per_atom": 9.5, "centre_eV": -5.32, "lower_mark_eV": -5.7, "upper_mark_eV": -4.6}}, "states_at_the_fermi_level_per_eV_per_atom": 0.51, "mean_states_per_eV_per_atom_in_ranges_from_the_fermi_level": {"−1.5 to 0 eV": 1.03, "−0.3 to 0 eV": 0.54, "0 to 0.3 eV": 0.52, "0 to 1.5 eV": 0.65}, "shares_at_the_fermi_level_percent": {"Y 4d": 44, "Ru 4d": 25, "Au 5d": 5, "the rest": 25}, "states_at_the_fermi_level_per_eV_per_atom_of_its_element": {"Y 4d": 0.45, "Ru 4d": 0.52, "Au 5d": 0.098}}, "structure": {"cell": {"a": 4.921, "c": 3.506}, "sites": [["Y", "2e", 0, 0.5, 0.5], ["Ru", "1a", 0, 0, 0], ["Au", "1c", 0.5, 0.5, 0]], "relaxed_in": "r²SCAN", "starting_structure": "a calculated one from the Alexandria database"}, "ground_state": {"method": "r²SCAN", "program": "our DFT code", "energy_above_hull_meV_per_atom": 67, "magnetic_order": "none"}, "notes_on_the_results": {"notes": ["Within 1.5 eV of the Fermi level the density of states, per eV and atom and averaged over about 0.1 eV, is highest (2.11) at −1.30 eV. It stays above half of that from −2.28 to −0.88 eV, which reaches beyond those 1.5 eV. Within 1.5 eV of the Fermi level it is lowest (0.39) at −0.55 eV.", "The remaining notes are on the crystal's structure and ground state.", "The crystal lies 67 meV per atom above another structure of this formula, one from Alexandria in space group P4/mmm too but with its atoms arranged differently."]}, "run_times": {"this_property": ["Our DFT code, r²SCAN single point with density of states (4 atoms, 490 k-points, 3,724-point k-mesh for the density of states): 42 s on 4 vCPUs (Intel Xeon)."]}}